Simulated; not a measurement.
{"fragment": "CH3C(CH3)NC(CH3)(O)O", "formula": "C5H9NO2", "face": "Cu(111)", "about": "Part of a network of reactions for the thermal atomic layer deposition of Cu on itself. The slab was cut from the crystal at rev-vdW-DF2's lattice (a = 3.608 Å), and is 6.2 Å thick, with its lowest 50% of atoms held. In rev-vdW-DF2's tests of this slab with Cl, CO and an adatom, a finer k-mesh than the energies' moved an energy of adsorption by up to 0.02 eV (1.4%), a wider cell (where the site was the same) by 0.03 eV (2.2%), and more held layers by 0.04 eV (3.0%), where the percentages are of those energies' mean size.", "method": "Plane-wave PAW DFT. rev-vdW-DF2 made the structures and vibrations, from starts that learned potentials proposed, and r²SCAN+rVV10, optB88-vdW and RPBE are single points on those structures. optB88-vdW is close kin to rev-vdW-DF2, so their agreement shows little, and RPBE has no dispersion, so it binds large fragments too weakly. A star marks what is adsorbed. Each fragment is alone in its cell on a clean face, where a film that grows is crowded and rough. Energies are electronic, with no zero-point energy unless they say so. The slab is Cu64, with its lowest 32 atoms held, in a cell of 0.90 nm² by 25 Å, with a dipole correction. Its k-mesh is 2×2 shifted for structures and 4×4 shifted for energies, which are extrapolated from a Gaussian smearing of 0.2 eV. Each energy had a search for lower electronic states. rev-vdW-DF2's also tested for a magnet, and the other methods have spin only where it found one. Free molecules and solids were relaxed in rev-vdW-DF2 too, in cells and meshes of their own, and each method has one cutoff for them and the slab. Atoms count as bonded within 1.22 times the sum of their covalent radii plus 0.1 Å, and hollows of different stacking aren't told apart. Wavenumbers are with the slab held still, so by the reduced mass the stretch of a bond to one of its atoms is too low, by up to about half where that atom is much the lighter.", "search": "The learned potential PET-MAD relaxed 112 starts, which were made by docking it at random sites. It then tried 96 changes to the lowest. Another learned potential relaxed 144 more starts. DFT relaxed 5 of the proposed structures.", "known_errors": ["Against 9 binding energies of H, O and small molecules on Ru, Rh and Ir, derived from measurements, the mean absolute error was 0.33 eV (29% of the mean size) in rev-vdW-DF2, 0.49 (43%) in r²SCAN+rVV10, 0.33 (29%) in optB88-vdW and 0.29 (25%) in RPBE. In rev-vdW-DF2, all of them were too strong. RPBE's error is mostly that of NH₃ and two alkanes, which it binds too weakly or not at all. In rev-vdW-DF2, 7 differences between them of over 0.2 eV (0.61 on average) were 25% off, and 100% had the right sign. So rev-vdW-DF2 missed our pass mark (0.2 eV and 25%, with differences under 50% off and 85% right in sign). Trends between faces are barely tested. No measured case had a halogen, a precursor or a large ligand, or was on Mo or a compound.", "A random 75 early fragments were searched again, about three times as hard and from another seed. In rev-vdW-DF2 that found a state over 0.1 eV lower (3% of a mean formation energy) in 6 of them, by at most 0.8 eV. The larger ones among them had had about 50 to 65 starts on PET-MAD, where later ones have 112."], "first_starts_that_became_something_else_on_PET-MAD": {"CH3C(CH3)N* + CH3C(O)O*": 14, "CH3C(CH3)NOC(CH3)O*": 1}, "formation_energy_eV": {"reaction": "5 CH4(g) + NH3(g) + 2 H2O(g) → CH3C(CH3)NC(CH3)(O)O* + 9 H2(g)", "rev-vdW-DF2": 5.55, "r²SCAN+rVV10": 5.77, "optB88-vdW": 5.26, "RPBE": 8.13, "range": "2.87 eV, 46% of their mean size (0.51 eV without RPBE)", "signs": "agree"}, "in_rev-vdW-DF2": {"bonded": "O to 2 Cu (×2)", "bonds_to_the_slab_Å": {"O16–Cu(s)": [1.96, 2.0], "O17–Cu(s)": [1.99, 2.06]}, "own_bonds_Å": {"C1–C5": 1.5, "C5–C6": 1.51, "C5–N10": 1.28, "N10–C11": 1.48, "C11–C12": 1.53, "C11–O16": 1.42, "C11–O17": 1.42}, "bader_charge_e": -1.11, "bader_charges_e": {"C1": 0.01, "C5": 0.67, "C6": -0.0, "N10": -1.09, "C11": 1.21, "C12": 0.04, "O16": -1.05, "O17": -1.05}, "work_function_eV": {"clean": 5.02, "with_it": 4.3}, "d_band_centre_of_the_bonded_atoms_when_clean_eV": -2.44, "largest_move_of_a_slab_atom_Å": 0.17, "wavenumbers_cm-1": "40 50 56 82 115 133 150 204 212 219 232 272 355 391 419 455 496 550 593 643 746 808 832 866 904 912 1045 1058 1063 1090 1121 1218 1336 1340 1346 1403 1409 1420 1426 1427 1449 1637 2914 2935 2958 2972 2982 3033 3040 3046 3080", "poses_and_their_eV_above_it_on_the_structures_mesh": [["N to 1 Cu; O to 1 Cu; O to 2 Cu", 0.0], ["O to 2 Cu (×2)", 0.0], ["O to 2 Cu (×2)", 0.03]], "structure_Å": "C1 0.00 0.00 3.49; H2 -1.02 0.22 3.16; H3 0.70 0.66 2.95; H4 0.11 0.24 4.56; C5 0.35 -1.44 3.23; C6 1.72 -1.85 3.71; H7 2.01 -2.85 3.38; H8 2.46 -1.13 3.32; H9 1.77 -1.79 4.81; N10 -0.52 -2.16 2.63; C11 -0.32 -3.58 2.30; C12 -0.30 -4.47 3.55; H13 0.56 -4.25 4.19; H14 -1.23 -4.33 4.11; H15 -0.24 -5.52 3.22; O16 -1.44 -3.97 1.52; O17 0.88 -3.72 1.56; Cu(s) -1.01 -5.14 0.01; Cu(s) -2.22 -2.79 0.11; Cu(s) 1.56 -5.04 0.13; Cu(s) 0.44 -2.70 -0.09"}, "run_times": ["a search for a fragment's poses with the learned potential PET-MAD (81 atoms): 964 s on 16 vCPUs (AMD EPYC).", "relaxations with a learned potential, and not DFT (81 atoms): 37 s on one shared H100.", "rev-vdW-DF2 relaxation of a slab, 6 runs (64 to 81 atoms): 33 to 696 s each on 16 vCPUs (AMD EPYC, Intel Xeon).", "rev-vdW-DF2 single point on a slab, with a search for lower electronic states, 4 runs (64 to 81 atoms): 22 to 608 s each on 16 vCPUs (AMD EPYC, Intel Xeon).", "r²SCAN+rVV10 single point on a slab, with a search for lower electronic states, 2 runs (64 to 81 atoms): 210 to 267 s each on 16 vCPUs (AMD EPYC).", "optB88-vdW single point on a slab, with a search for lower electronic states, 2 runs (64 to 81 atoms): 73 to 85 s each on 16 vCPUs (AMD EPYC, Intel Xeon).", "RPBE single point on a slab, with a search for lower electronic states, 2 runs (64 to 81 atoms): 50 to 85 s each on 16 vCPUs (AMD EPYC).", "rev-vdW-DF2 force constants of an adsorbate by finite differences in the DFT code, 3 runs (81 atoms): 421 to 662 s each on 16 vCPUs (AMD EPYC)."]}